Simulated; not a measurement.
{"reaction": "TaCl4(OMe) → TaCl3(OMe) + Cl", "what": "Loss of Cl from tetrachloro(methoxo)tantalum as a radical, in the gas", "ligands": {"OMe": "methoxo"}, "about": "Each species is calculated as one uncharged molecule in vacuum, in its lowest form found, whatever its form in a real solid, liquid or vapour. Molecules are chosen to fill series, and some have never been made.", "series": ["Loss of Cl from TaCl4Z as a radical, in the gas"], "method": {"program": "The DFT code, in Gaussian basis sets, with all electrons and scalar relativity (X2C).", "structures": "Shapes, conformers and spins were searched with the learned potential OrbMol-v2. The lowest few of each spin were then relaxed in PBE0-D3(BJ), which also gave the harmonic vibrations. That used x2c-TZVPPall on C and H, and the energies' basis on other atoms.", "energies": "Single points on those structures, each with a search for lower electronic states, in x2c-TZVPPall (quadruple zeta from K on) with added diffuse functions, and with no counterpoise correction. Open shells are unrestricted, and so is a singlet where that lowers it. Each species has the spin that is lowest in ωB97M-V, which is the main method. ωB97M(2) is a double hybrid. Its second-order term can fail badly for a partly filled d shell, above all in the first row.", "CCSD(T)": "On restricted Hartree–Fock orbitals, in x2c-TZVPPall, plus MP2's change on going to x2c-QZVPPall with added diffuse functions. Hf to Hg instead have cc-pwCVTZ-PP and cc-pwCVQZ-PP, with core potentials. The valence is correlated, with any shells just under it, and the rest is frozen. It isn't extrapolated to a complete basis.", "thermal_terms": "An ideal gas at 1 bar, of rigid rotors with PBE0-D3(BJ)'s unscaled harmonic vibrations. The entropy of modes under about 100 cm⁻¹ is damped by Grimme's formula. Only one conformer counts, so entropies and free energies of floppy molecules are rough. All the methods share these terms, and the spin–orbit shift.", "charges_and_bond_orders": "Intrinsic charges and spin populations come from the DFT code's own form of intrinsic atomic orbitals, and bond orders are Wiberg–Mayer indices in similar orbitals.", "spin_orbit_coupling": "Its shift is that of self-consistent two-component PBE0, in a triple-zeta basis with spin–orbit core potentials on heavy atoms. A light degenerate radical has its first-order lowering instead, and a free F, Cl or Br atom has its hydride's shift plus that lowering (an atom's from the DFT code's built-in PBE atom)."}, "check_against_measurements": "On 30 measured transition metals' bond enthalpies (nearly all to F, Cl or methyl, and none of them to Zr or Hf), ωB97M-V is off by a mean of 18 kJ/mol (4.8%), and passes the marks that were set beforehand. Its changes between like molecules are 23% off, and 47 of the 49 clear ones have the right sign. The other methods' mean errors are PBE0-D3(BJ) 3.7%, r²SCAN-D4 6.2%, ωB97M(2) 5.3%, CCSD(T) 3.8% on 25. CCSD(T)'s leaves out 1 case with a free Cu atom or opposed spins, withheld by a rule made after this check showed that such values can be far off.", "check_of_the_search": "Of 139 random reactions that were searched again, with 2.5 times the effort and other random starts, 0 of 263 species and 2 of 32 saddles came out over 4 kJ/mol lower. The largest fall in a barrier was 41 kJ/mol (13%). The reaction enthalpies moved by a mean of 0.1 kJ/mol (0.04%). That leaves out 1 whose repeat hadn't ended.", "products_less_reactants": {"enthalpy_at_298_K_kJ_per_mol": {"ωB97M-V": 370.6, "PBE0-D3(BJ)": 378.7, "r²SCAN-D4": 390.1, "ωB97M(2)": 382.3, "CCSD(T)": 377.9}, "agreement": "The 5 values agree on its sign. They span 20 kJ/mol, or 5% of ωB97M-V's.", "its_parts_kJ_per_mol": {"ωB97M-V electronic energy": 378.6, "spin–orbit shift": -5.8, "PBE0-D3(BJ) zero-point energy": -5.2, "heating to 298 K": 2.9}, "PBE0-D3(BJ)_entropy_at_298_K_J_per_mol_K": 148, "ωB97M-V_Gibbs_energy_at_1_bar_kJ_per_mol": {"298 K": 327, "500 K": 297, "700 K": 268}, "D3(BJ)_dispersion's_part_of_PBE0's_value_kJ_per_mol": 10.6}, "the_broken_bond_in_PBE0-D3(BJ)": {"ligand": "Cl", "distances_Å": {"Ta–Cl": 2.334}, "bond_order": 0.89, "relaxed_force_constant_N_per_m": 219, "ligand's_intrinsic_charge_e": -0.37, "ligand's_Bader_charge_e": -0.59, "electronic_energy_to_part_the_unrelaxed_fragments_kJ_per_mol": 482, "their_relaxation_afterwards_kJ_per_mol": {"the rest": -96, "the ligand": 0}}, "ceilings_on_the_rate": {"method": "A rough ceiling, as no path was searched: the equilibrium constant, times the rate at which the two products would rejoin if every collision of hard spheres 5 Å across did so, and at most kT/h. A barrier to rejoining, a change of spin or the need to line up makes the real rate lower, perhaps by powers of ten. It's the forward rate alone, in the high-pressure limit, so a small molecule at a reactor's pressure can be far slower, and a surface far faster. The rates aren't checked against measurements, and an error of 10 kJ/mol changes one 8-fold at 300 °C. The methods share their entropies, whose error can be tenfold too, and isn't in the spread.", "200 °C": {"log10_of_the_rate_per_s": {"ωB97M-V": -23.4, "PBE0-D3(BJ)": -24.3, "r²SCAN-D4": -25.5, "ωB97M(2)": -24.7, "CCSD(T)": -24.2}, "spread_across_methods_in_powers_of_ten": 2.2, "in_ωB97M-V": {"set_by": "the products' parting", "ΔH_kJ_per_mol": 371, "log10_of_the_prefactor_of_exp(−ΔH/RT)_per_s": 17.5}}, "300 °C": {"log10_of_the_rate_per_s": {"ωB97M-V": -16.3, "PBE0-D3(BJ)": -17.0, "r²SCAN-D4": -18.1, "ωB97M(2)": -17.4, "CCSD(T)": -17.0}, "spread_across_methods_in_powers_of_ten": 1.8, "in_ωB97M-V": {"set_by": "the products' parting", "ΔH_kJ_per_mol": 370, "log10_of_the_prefactor_of_exp(−ΔH/RT)_per_s": 17.5}}, "400 °C": {"log10_of_the_rate_per_s": {"ωB97M-V": -11.3, "PBE0-D3(BJ)": -12.0, "r²SCAN-D4": -12.8, "ωB97M(2)": -12.2, "CCSD(T)": -11.9}, "spread_across_methods_in_powers_of_ten": 1.5, "in_ωB97M-V": {"set_by": "the products' parting", "ΔH_kJ_per_mol": 370, "log10_of_the_prefactor_of_exp(−ΔH/RT)_per_s": 17.4}}}, "species": [{"species": "TaCl4(OMe)", "name": "tetrachloro(methoxo)tantalum", "formula": "CH3Cl4OTa", "spin": "singlet", "starts_relaxed": {"by the learned potential": 24, "by DFT, until clearly higher": 2}, "in_PBE0-D3(BJ)": {"bonds_to_the_centre": [{"ligand": "Cl", "count": 1, "distances_Å": {"Ta–Cl": 2.305}, "bond_order": 0.96, "relaxed_force_constant_N_per_m": 214, "ligand's_intrinsic_charge_e": -0.31}, {"ligand": "Cl", "count": 2, "distances_Å": {"Ta–Cl": 2.277}, "bond_order": 1.02, "relaxed_force_constant_N_per_m": 230, "ligand's_intrinsic_charge_e": -0.28}, {"ligand": "Cl", "count": 1, "distances_Å": {"Ta–Cl": 2.334}, "bond_order": 0.89, "relaxed_force_constant_N_per_m": 219, "ligand's_intrinsic_charge_e": -0.37}, {"ligand": "OMe", "count": 1, "distances_Å": {"Ta–O": 1.842}, "bond_order": 1.13, "relaxed_force_constant_N_per_m": 469, "ligand's_intrinsic_charge_e": -0.18}], "angles_degrees": {"Cl–Ta–Cl": [87, 91, 117, 121, 122], "Cl–Ta–O": [86, 92, 93, 173]}, "centre's_charge_e": {"intrinsic": 1.41, "Bader": 2.69}, "dipole_moment_D": 3.96, "highest_filled_level_eV": -8.66, "orbital_gap_eV": 6.05, "zero_point_energy_kJ_per_mol": 124.4, "entropy_at_298_K_J_per_mol_K": 446, "strongest_harmonic_infrared_bands_[cm⁻¹,km/mol]": [[344, 50], [386, 61], [401, 161], [544, 68], [1209, 421]], "atoms_Å": "Ta 0.000 0.000 0.000; Cl -1.025 1.574 -1.336; Cl -1.195 -1.416 1.324; Cl 0.026 1.619 1.681; Cl 2.266 -0.196 0.077; C -0.477 -1.554 -2.733; O -0.137 -1.122 -1.454; H -0.958 -0.732 -3.270; H -1.165 -2.398 -2.661; H 0.424 -1.863 -3.265"}}, {"species": "TaCl3(OMe)", "name": "trichloro(methoxo)tantalum", "formula": "CH3Cl3OTa", "spin": "doublet", "⟨S²⟩_in_ωB97M-V": 0.752, "starts_relaxed": {"by the learned potential": 16, "by DFT, until clearly higher": 1}, "in_PBE0-D3(BJ)": {"bonds_to_the_centre": [{"ligand": "Cl", "count": 3, "distances_Å": {"Ta–Cl": 2.288}, "bond_order": 0.99, "relaxed_force_constant_N_per_m": 254, "ligand's_intrinsic_charge_e": -0.34}, {"ligand": "OMe", "count": 1, "distances_Å": {"Ta–O": 1.837}, "bond_order": 1.15, "relaxed_force_constant_N_per_m": 480, "ligand's_intrinsic_charge_e": -0.22}], "angles_degrees": {"Cl–Ta–Cl": [99, 128], "Cl–Ta–O": [101, 133]}, "centre's_charge_e": {"intrinsic": 1.24, "Bader": 2.31}, "centre's_intrinsic_spin_population": 0.93, "dipole_moment_D": 3.7, "highest_filled_level_eV": -5.51, "orbital_gap_eV": 3.19, "zero_point_energy_kJ_per_mol": 119.2, "entropy_at_298_K_J_per_mol_K": 428, "strongest_harmonic_infrared_bands_[cm⁻¹,km/mol]": [[377, 59], [387, 150], [1175, 63], [1200, 392], [3042, 57]], "atoms_Å": "Ta 0.000 0.000 0.000; Cl 1.779 -0.096 -1.436; Cl 0.384 2.059 0.935; Cl -0.337 -1.211 1.911; C -2.536 -0.568 -1.795; O -1.342 -0.658 -1.068; H -2.959 0.436 -1.719; H -3.250 -1.293 -1.401; H -2.333 -0.797 -2.843"}}, {"species": "Cl", "name": "chlorine atom", "formula": "Cl", "smiles": "[Cl]", "spin": "doublet", "⟨S²⟩_in_ωB97M-V": 0.752}], "run_times": ["search over shapes, conformers and spins, with the learned potential OrbMol-v2, 2 runs (9 to 10 atoms): 21 to 34 s each on 4 vCPUs (AMD EPYC, Intel Xeon).", "PBE0-D3(BJ) relaxations and vibrations, in the DFT code, 2 runs (9 to 10 atoms): 390 to 473 s each on 8 vCPUs (AMD EPYC).", "single points in four functionals, with PBE0's charges and bond orders, in the DFT code, 2 runs (9 to 10 atoms): 116 to 152 s each on 8 vCPUs (AMD EPYC).", "PBE0-D3(BJ) relaxations and vibrations, in the DFT code (1 atoms): 5 s on 4 vCPUs (Intel Xeon).", "single points in four functionals, with PBE0's charges and bond orders, in the DFT code (1 atoms): 7 s on 4 vCPUs (Intel Xeon).", "PBE0 single points without and with spin–orbit coupling, in the DFT code, 3 runs (2 to 10 atoms): 3 to 100 s each on 4 vCPUs (AMD EPYC).", "CCSD(T) in a triple-zeta basis, and MP2 in a quadruple-zeta one, in the DFT code, 2 runs (9 to 10 atoms): 209 to 656 s each on 16 vCPUs (AMD EPYC).", "CCSD(T) in a triple-zeta basis, and MP2 in a quadruple-zeta one, in the DFT code (1 atoms): 4 s on 4 vCPUs (AMD EPYC).", "PBE0-D3(BJ) single points of the two unrelaxed fragments, in the DFT code (9 atoms): 40 s on 4 vCPUs (AMD EPYC)."]}